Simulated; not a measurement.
{"material": "amorphous Si₉₂Na₈ oxide", "family": "silicate glasses and oxynitrides", "design": {"base": "Si", "second": "Na", "second_percent": 8, "third": null, "third_percent": 0, "fourth": null, "fourth_percent": 0, "nitrogen": 0}, "nominal_atomic_percent": {"Na": 2.78, "O": 65.28, "Si": 31.94}, "method": "The learned potential PET-MAD-S 1.6 cooled 6 melts of about 100 atoms (starting temperature 4300 to 4500 K) at 94 to 99 K/ps, with its pressure corrected to DFT's, to 45% of their starting temperature, and then to 300 K in a few ps. r²SCAN+rVV10 then relaxed each glass's atoms and volume at 0 K. Springs kept the hot anions from pairing. So fast a quench leaves more disorder than a real glass has, and the composition may really crystallise or unmix. VASP then calculated the cells in r²SCAN+rVV10 at one k-point, without spin. A cell counts as relaxed if no force is over 0.15 eV/Å. A learned potential proposes how the ions follow a strain or a field, and directions in which it slides are pinned. That can leave one cell's modulus a fifth too high. The moduli are Voigt's averages, an upper bound. Neighbours are counted within 1.32 times the cation's usual distance to its three nearest anions, and their means are over the cations. The mean bond length averages each kind of bond's median. The formation energy is from the elements' crystals and molecules, whose runs had their own cutoff and k-meshes, with no correction. The electrons' responses are plain r²SCAN's. The spectrum is of independent electrons on a finer mesh, with the empty bands raised by HSE06's shift. Tauc's line is fitted where α is 30,000 to 200,000 per cm, and no gap is given where it ends well below the cells' lowest transitions. The index is at 633 nm, from ε∞ in a finite field, with that spectrum's dispersion.", "check_against_measurements": {"summary": "Against measurements on dense films and bulk glasses of oxides and oxynitrides, this method's mean error, and its root-mean-square error in a change, were: density 1% low and 5% (45 cases); Young's modulus 18% low and 21% (29 cases); index 1% high and 3% (34 cases); dielectric constant κ 3% low and 37% (76 cases); Tauc gap 13% low and 23% (31 cases, and 1 with no value). Over amorphous materials of all sorts, they were 1% high and 2% for 50 bond lengths, and 1% high and 13% for 53 coordination numbers. No formation energy or thermal conductivity was compared.", "properties": {"density": {"bar": "met", "least_change_taken_as_resolved": "12%"}, "Young's modulus": {"bar": "missed, with an error in a change of 21% (23% among films), against a bar of 11% and 64% for predicting no change", "least_change_taken_as_resolved": "26%"}, "refractive index": {"bar": "missed, with an error in a change of 4.1% among films, against a bar of 3.5% and 19% for predicting no change", "least_change_taken_as_resolved": "7%"}, "dielectric constant κ": {"bar": "missed, with an error in a change of 37% (45% among films), against a bar of 15% and 90% for predicting no change", "least_change_taken_as_resolved": "57%"}, "Tauc gap": {"bar": "missed, with an error in a change of 23%, against a bar of 9% and 39% for predicting no change", "least_change_taken_as_resolved": "26%"}, "mean bond length": {"bar": "missed, with an error in a change of 2.7% among films, against a bar of 2% and 22% for predicting no change", "least_change_taken_as_resolved": "4%"}, "mean coordination number": {"bar": "missed, with an error in a change of 13% (15% among films), against a bar of 10% and 69% for predicting no change", "least_change_taken_as_resolved": "17%"}}}, "density_g_per_cm3": {"mean": 2.211, "standard_error": 0.046, "cells": 6}, "youngs_modulus_gpa": {"mean": 67.135, "standard_error": 3.676, "cells": 6}, "refractive_index": {"mean": 1.465, "standard_error": 0.014, "cells": 4}, "static_dielectric_constant": {"mean": 4.302, "standard_error": 0.109, "cells": 4}, "tauc_gap_ev": {"mean": 7.439, "standard_error": 0.129, "cells": 4}, "mean_coordination": {"mean": 4.014, "standard_error": 0.024, "cells": 6}, "mean_bond_length_angstrom": {"mean": 1.684, "standard_error": 0.009, "cells": 6}, "formation_energy_ev_per_atom": {"mean": -2.941, "standard_error": 0.007, "cells": 6}, "reuss_lower_bound_on_youngs_modulus_gpa": 60.323, "neighbours": {"Na": {"O": {"number": 4.188, "median_distance_angstrom": 2.406}}, "O": {"Na": {"number": 0.171, "median_distance_angstrom": 2.406}, "Si": {"number": 1.959, "median_distance_angstrom": 1.621}}, "Si": {"O": {"number": 4.0, "median_distance_angstrom": 1.621}}}, "spectrum": {"note": "Near and below the gap it includes the defect states that so fast a quench leaves.", "photon_energy_ev": [6.4, 6.9, 7.4, 7.9, 8.4, 8.9, 9.4, 9.9, 10.4], "epsilon_2": [0.033, 0.035, 0.056, 0.096, 0.155, 0.286, 0.509, 0.803, 1.036]}, "notes_on_the_results": {"remarks": ["HSE06's highest filled and lowest empty levels at Γ, which may be a defect's, lie 5.46, 5.30, 5.20, 5.19 eV apart in the cells. It puts the six levels on each side of the gap 1.06 eV further apart, on average, than r²SCAN does.", "Tauc's line is fitted to the cells' mean r²SCAN spectrum of independent electrons, raised by that much, where α is 30,000 to 200,000 cm⁻¹. α first reaches 10,000 cm⁻¹ at 7.30 eV and 100,000 cm⁻¹ at 9.15 eV.", "The cells' own indices are 1.504, 1.447, 1.464, 1.444, and those cells' mean density is 2.227 g/cm³."]}, "run_times": ["melt and quench on the learned potential PET-MAD-S 1.6 (with VASP's single points, to correct its pressure), 5 runs (99 to 102 atoms): 5,640 to 6,461 s each on 4 vCPUs (AMD EPYC, Intel Xeon).", "r²SCAN+rVV10 relaxation in VASP, 6 runs (99 to 102 atoms): 532 to 1,196 s each on 16 vCPUs (AMD EPYC, Intel Xeon).", "r²SCAN response to a field in VASP, 4 runs (99 to 102 atoms): 819 to 2,212 s each on 16 vCPUs (AMD EPYC, Intel Xeon).", "r²SCAN response to a field in VASP (again, by damped steps, as the Born charges had missed their sum rule), 2 runs (99 atoms): 817 to 1,059 s each on 16 vCPUs (Intel Xeon).", "r²SCAN+rVV10 force constants in VASP, 4 runs (99 to 102 atoms): 806 to 1,652 s each on 16 vCPUs (AMD EPYC).", "r²SCAN+rVV10 elastic constants in VASP, 6 runs (99 to 102 atoms): 1,448 to 2,539 s each on 16 vCPUs (AMD EPYC, Intel Xeon).", "HSE06 levels in VASP, 4 runs (99 to 102 atoms): 99 to 182 s each on 16 vCPUs (AMD EPYC, Intel Xeon).", "r²SCAN optical spectrum in VASP, 4 runs (99 to 102 atoms): 503 to 611 s each on 16 vCPUs (AMD EPYC).", "melt and quench on the learned potential PET-MAD-S 1.6 (102 atoms): 3,331 s on 4 vCPUs (Intel Xeon)."]}